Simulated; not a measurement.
{"formula": "Eu3Cu2Zn2P4", "space_group": "P-3m1", "property": "optical response and colour of a metal", "method": {"name": "r²SCAN", "program": "our DFT code", "known_error": "In our tests on 21 metals, its reflectance near 633 nm missed the measured one by 4 percentage points in the median, but by 19 to 28 in copper, TiN and AuAl₂, and in an earlier test by 38 in VN."}, "notes": ["The spectrum is that of independent particles, without local fields or spin–orbit coupling. The free electrons' damping isn't calculated, but taken as 0.1 eV. The transitions between bands are smeared by 0.1 eV, and their lifetimes, which would smooth peaks and dips, are left out.", "A reflectance is a flat surface's at normal incidence, and the colour is that of its mirror reflection in daylight. They and ε are means over polarisations. The film is free-standing and has that mean ε, and the sunlight is AM1.5G. The sphere is far smaller than the wavelength, and a value for a range is a mean over photon energy.", "These are the figures of the magnetic order that is given, and can change much with that order. The plasma energy and colour can be far off if the moments are false. r²SCAN misplaces the f levels of Eu, so the transitions from or to them are unreliable.", "The lowest plasmon is taken as the first energy at which ε₁ rises through zero with an ε₂ under 2, or under 5 if that zero is sharp. The strongest peak of energy loss can lie far higher. Over 8 eV ε₁ often grazes zero, so the plasmon can be many eV wide, and another zero could have counted. Its energy hasn't been tested against measurement.", "The remaining notes are on the crystal's structure and ground state.", "r²SCAN puts Eu's filled 4f levels too high, which narrows the gap of a compound of divalent Eu or closes it, and its volume can be 5% too small.", "r²SCAN can choose the wrong magnetic order in a metal."], "caution": "The crystal's structure or ground state is in some doubt; see the notes after the results.", "structure": {"cell": {"a": 4.045, "c": 15.14}, "sites": [["Eu", "1a", 0, 0, 0], ["Eu", "2c", 0, 0, 0.2715], ["Cu", "2d", "1/3", "2/3", 0.1361], ["Zn", "2d", "1/3", "2/3", 0.5608], ["P", "2d", "1/3", "2/3", 0.3947], ["P", "2d", "1/3", "2/3", 0.8637]], "relaxed_in": "r²SCAN", "starting_structure": "a measured one from the Crystallography Open Database"}, "values": {"unscreened_plasma_energy_of_free_electrons_eV": 1.36, "least_unscreened_plasma_energy_over_polarisations_eV": 0.66, "polarisation_of_plasmon_and_onset": "across c", "lowest_plasmon_eV": 14.89, "interband_onset_eV": null, "reflectance_percent": {"450 nm": 41, "550 nm": 40, "633 nm": 37, "650 nm": 36}, "permittivity_at_633_nm": {"ε1": 16, "ε2": 5.2}, "interband_ε2": {"0.5 eV": 17, "0.75 eV": 11, "1 eV": 6.7, "1.25 eV": 3.1, "1.5 eV": 1.4, "2 eV": 5.9, "3 eV": 11, "5 eV": 9.1}, "colour_CIELAB": {"L*": 69, "a*": -3, "b*": -1, "C*": 3}, "sunlight_absorbed_by_an_opaque_piece_percent": 66, "daylight_through_a_10_nm_film_percent": 36, "width_of_hyperbolic_range_eV": 0.0, "absorption_of_a_small_sphere_in_water_um2_per_um3": {"400 to 700 nm": 8.4, "700 to 1350 nm": 3.4}, "mean_interband_ε2_from_800_to_2500_nm": 7.1}, "ground_state": {"method": "r²SCAN", "program": "our DFT code", "energy_above_hull_meV_per_atom": 0, "magnetic_order": "ferromagnetic", "kind_of_order_is_decided_in_this_method": false}, "repeats": [{"of": "a metal's optical spectrum", "report": ["Where the record gives no value, any figure that this repeat has for it isn't a value either.", "Optical spectrum by independent particles, in VASP with r²SCAN, on the structure that r²SCAN relaxed in our DFT code, without local fields or spin–orbit coupling. It takes from our DFT code what the highest bands add to ε₁. The free electrons' damping isn't calculated, but taken as 0.1 eV. VASP smears the transitions by 0.25 eV, against 0.1 in our DFT code, so more of the lowest ones' absorption can show at 0.5 eV. VASP's usual k-meshes left some of the spectrum's values unsettled, so they are all from a denser run.", "The free electrons' plasma energy is 1.63 eV (1.9 across c and 0.8 along c). The plasmon is given for light polarised across c, where the crystal conducts best. That polarisation's ε₁ first rises through zero at 0.68 eV, but with an ε₂ of 13 that is too damped to count as a plasmon. The lowest zero that is sharp, or has little loss, is the plasmon at 14.89 eV.", "The transitions between bands give a mean ε₂ of 16 at 0.5 eV, 6.3 at 1 eV, 6.3 at 2 eV, 12 at 3 eV and 9.5 at 5 eV. Up to 8 eV, it has a peak of 13 at 2.7 eV. For light polarised across c, their ε₂ is already over 1 at 0.3 eV, the lowest energy that is looked at, so no onset is given. A clear window, in which it stays under 1 just above the plasmon, is looked for only where the plasmon lies under 5 eV.", "At 633 nm (1.96 eV) the mean ε is 14 + 5.9i, which carries no surface plasmon at this wavelength, so that the quality −ε₁/ε₂ counts as 0, and a flat surface reflects 36%, as a mean over polarisations.", "It reflects 41% at 450 nm, 39% at 550 nm and 36% at 650 nm. In daylight that is a lightness L* of 69, with a* = −2 (red is positive and green negative) and b* = −2 (yellow is positive and blue negative), for a chroma of 3.", "An opaque piece absorbs 66% of sunlight (AM1.5G), and a free film 10 nm thick, with its ε averaged over directions, would pass 37% of daylight.", "A sphere of it in water, far smaller than the wavelength, has a cross-section for absorption, in μm² for each μm³, of 8.6 from 400 to 700 nm and 3.7 from 700 to 1350 nm, as means over photon energy. Between 0.5 and 5 eV its most prominent peak is at 0.94 eV, where it is 6.5 and ε is 3.7 + 7.3i for the polarisation that absorbs most. By 5 eV it has risen further, to 43. The sphere's plasmon needs ε₁ near −3.5 and a small ε₂.", "From 800 to 2500 nm the transitions between bands give a mean ε₂ of 7.0. Within that range their ε₂ is 16 at 0.5 eV, 10 at 0.75 eV, 6.3 at 1 eV, 3.4 at 1.25 eV and 2.3 at 1.5 eV.", "From 5.38 eV to 6.11 eV, ε₁ is negative for one polarisation and positive for another, and that is the widest of several such stretches. But to count as hyperbolic it has to be larger in size than ε₂ in both, and no such range is 0.05 eV wide. Within that stretch it comes nearest at 5.86 eV, where ε is −2.0 + 8.1i across c and 2.7 + 11i along c.", "These values are from the mean of the spectra on several k-meshes, whose plasma energies are 1.6, 1.6 and 1.7 eV."]}], "notes_on_the_results": {"notes": ["The free electrons' plasma energy is 1.36 eV (1.6 across c and 0.7 along c). The plasmon is given for light polarised across c, where the crystal conducts best. That polarisation's ε₁ first rises through zero at 0.62 eV, but with an ε₂ of 15 that is too damped to count as a plasmon. The lowest zero that is sharp, or has little loss, is the plasmon at 14.89 eV.", "Up to 8 eV, the mean ε₂ of the transitions between bands has a local peak of 13 at 2.6 eV. For light polarised across c, the ε₂ of the transitions between bands is already over 1 at 0.3 eV, the lowest energy that is looked at, so no onset is given. A clear window, in which it stays under 1 just above the plasmon, is looked for only where the plasmon lies under 5 eV.", "At 633 nm, depending on the polarisation, it reflects 38% across c and 35% along c, a contrast of 4 points by the unrounded values.", "Between 0.5 and 5 eV, a small sphere of it in water absorbs with its most prominent peak at 1.08 eV, where its cross-section for each volume is 6.3 μm² per μm³ and ε is 4.6 + 5.0i for the polarisation that absorbs most. By 5 eV that cross-section has risen further, to 44. The sphere's plasmon needs ε₁ near −3.5 and a small ε₂.", "From 5.41 eV to 6.12 eV, ε₁ is negative for one polarisation and positive for another, and that is the widest of several such stretches. But to count as hyperbolic it has to be larger in size than ε₂ in both, and no such range is 0.05 eV wide. Within that stretch it comes nearest at 5.92 eV, where ε is −1.9 + 7.8i across c and 2.8 + 12i along c.", "The remaining notes are on the crystal's structure and ground state.", "Its volume ends 5% smaller than in the measured structure from which it began, which is beyond the usual error.", "The magnetic order is undecided, since the lowest states are too close to rank with confidence."]}, "run_times": {"this_property": ["Our DFT code, r²SCAN single point with independent-particle optics (11 atoms, 576 k-points, 99 empty bands, spin-polarised): 49 min on 16 vCPUs (AMD EPYC)."]}}